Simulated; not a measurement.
{"formula": "SmSnF7", "space_group": "P2_1/c", "property": "orbital make-up of the electronic states", "method": {"name": "r²SCAN, with Löwdin's projections of the states", "program": "our DFT code", "known_error": "In our tests on 61 crystals, our DFT code and VASP agreed within 0.05 eV on a centre and 1 point on a share nine times in ten, but another choice of orbitals often changes a share by 10 to 60% of itself, and typically moves a centre by 0.1 eV, or by 0.3 for an early metal's d and 0.7 for a metal's p."}, "notes": ["Our DFT code projects the states on free atoms' orbitals, made orthogonal by Löwdin's method, and our own script averages over energy, so counts and shares are approximate.", "A shell's centre is the mean energy of the middle 80% of its filled states, over all its element's atoms, and its marks are the means around their 10% and 90% points. Its count includes its share of the bonds, so a formally empty shell has one too.", "What a shell has below the lowest energy that is counted, as in the 2s bands of N, O and F, is left out, so its count can be short.", "Energies are from the valence-band top, and states are counted down to −12 eV, or −17 for Sn 5s. A shell may have gaps between its marks, so its centre is a mean and needn't be a level. Weight in a distant band can pull a mark far out, and the centre too.", "The shares of the highest filled and the lowest empty state are means over any states that are degenerate with them. Those within 0.3 eV can differ, since a flatter band nearby can outweigh that state.", "The rest of the states lies in shells that aren't named, such as most elements' outer s, or in no orbital, as between the atoms. Most metals' empty p shells aren't projected on, so their neighbours' counts and shares take in part of that weight.", "The d shell of Sm is wide enough to take in part of the neighbours' states, so its weight in the filled states can be too high.", "These states are calculated without spin–orbit coupling, which would split Sn 5p.", "The remaining notes are on the crystal's structure and ground state.", "Sm is calculated as trivalent, with its 4f electrons held in the core, so their moment and levels are left out. Its PAW file is pslibrary's, regenerated with an added f projector that was set by agreement with VASP.", "Sm's empty 4f level may really lie below the conduction band, and narrow the gap.", "The gap in r²SCAN is usually too narrow, unless a real 4f level lies inside it.", "The ground state's values with spin–orbit coupling are our DFT code's without it, plus the changes that VASP finds in r²SCAN, since our DFT code can't add it with our PAW files that hold 4f electrons in the core."], "caution": "The crystal's structure or ground state is in some doubt; see the notes after the results.", "values": {"filled_shells": {"Sm 5d": {"electrons_per_atom": 0.9, "centre_eV": -2.19, "lower_mark_eV": -3.6, "upper_mark_eV": -0.9}, "Sn 5s": {"electrons_per_atom": 0.5, "centre_eV": -5.59, "lower_mark_eV": -5.7, "upper_mark_eV": -5.5}, "Sn 5p": {"electrons_per_atom": 0.6, "centre_eV": -3.26, "lower_mark_eV": -3.6, "upper_mark_eV": -1.7}, "F 2p": {"electrons_per_atom": 5.6, "centre_eV": -1.48, "lower_mark_eV": -3.5, "upper_mark_eV": -0.4}}, "shares_within_0.3_eV_of_the_valence_band_top_percent": {"F 2p": 99, "Sm 5d": 1, "the rest": 1}, "shares_within_0.3_eV_of_the_conduction_band_bottom_percent": {"Sn 5s": 47, "F 2p": 19, "Sm 5d": 3, "the rest": 31}, "shares_of_the_highest_filled_state_percent": {"F 2p": 99, "the rest": 1}, "shares_of_the_lowest_empty_state_percent": {"Sn 5s": 45, "F 2p": 16, "Sm 5d": 1, "the rest": 38}}, "structure": {"cell": {"a": 9.046, "b": 5.63, "c": 12.172, "beta": 117.96}, "sites": [["Sm", "4e", 0.1877, 0.2413, 0.265], ["Sn", "4e", 0.2726, 0.7445, 0.0425], ["F", "4e", 0.027, 0.7394, 0.9464], ["F", "4e", 0.035, 0.5935, 0.7316], ["F", "4e", 0.2572, 0.5483, 0.1713], ["F", "4e", 0.2708, 0.0255, 0.1382], ["F", "4e", 0.2814, 0.0487, 0.4563], ["F", "4e", 0.2893, 0.5515, 0.4175], ["F", "4e", 0.4822, 0.231, 0.3611]], "relaxed_in": "r²SCAN", "starting_structure": "a calculated one from the Materials Project"}, "ground_state": {"method": "r²SCAN", "program": "our DFT code", "energy_above_hull_meV_per_atom": 0, "magnetic_order_without_4f_moments": "none"}, "notes_on_the_results": {"notes": ["The remaining notes are on the crystal's structure and ground state.", "Learned potentials relaxed some other structures of this formula and put them higher, and DFT didn't calculate them, so one may still be lower."]}, "run_times": {"this_property": ["Our DFT code, r²SCAN single point with density of states (36 atoms, 45 k-points, 420-point k-mesh for the density of states): 92 s on 16 vCPUs (AMD EPYC)."]}}